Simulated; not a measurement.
{"formula": "Ta4AlC3", "space_group": "P6_3/mmc", "property": "a first look at the mean thermal expansion and, from orthorhombic up, each axis's", "method": {"name": "quasi-harmonic phonons in a learned potential, starting from the crystal as relaxed in r²SCAN", "program": "the learned potential PET-OMAD", "settings": {"potential": "PET-OMAD"}, "run_in": "PET-OMAD", "by_quantity": ["bulk modulus: PET-OMAD, Reuss's bound at 300 K, on a structure that the potential relaxed and DFT didn't", "Grüneisen parameter: PET-OMAD, quasi-harmonic to first order, on a structure that the potential relaxed and DFT didn't, at 300 K", "heat capacity: PET-OMAD, quasi-harmonic to first order, at constant pressure, on a structure that the potential relaxed and DFT didn't, at 300 K", "linear thermal expansion: PET-OMAD, quasi-harmonic to first order, on a structure that the potential relaxed and DFT didn't, at 300 K; a mean over directions", "mean linear thermal expansion: PET-OMAD, quasi-harmonic to first order, on a structure that the potential relaxed and DFT didn't; a mean over directions"], "in_general": "The potential, not DFT, relaxes the crystal, whose phonons are calculated with it pulled and pushed. Grüneisen's relation gives the expansion, at the volume of 0 K. A potential's phonons can change erratically with strain. Which axis expands most is often wrong. The potential gives the forces and stresses. Our own scripts relax the crystal and take its compliance and force constants by finite differences, phonopy interpolates those, and the scripts sum over the modes.", "caveats": ["The phonons are on a dense mesh, with the crystal pulled and pushed a little. The axes are those of its cell in P6_3/mmc, with a = 3.11 and c = 24.09 Å. The values along them are very unsure: the length of our pulls alone can part two equivalent directions by 10 × 10⁻⁶/K, as it did when hcp Zr was treated as orthorhombic.", "In our test PET-OMAD ranked the axes rightly for only 11 of 22 crystals. It leaves out electrons, spins, defects, melting and other changes of phase, and any anharmonicity beyond the modes' shift with strain.", "This first-order formula was chosen here over the full quasi-harmonic one because it matched measured expansions better, and this crystal may have been among those compared.", "Two forms have this group. This is α, of the Ti₄AlN₃ type, and β is calculated apart."]}, "notes": ["Thermal expansion, quasi-harmonic to first order, in the learned potential PET-OMAD, which learned PBEsol. The potential itself relaxed the crystal, to 12.58 Å³ per atom, and every value here is for that structure, which DFT didn't relax. The phonons are on a dense mesh, with the crystal pulled and pushed a little. The axes are those of its cell in P6_3/mmc, with a = 3.11 and c = 24.09 Å. The values along them are very unsure: the length of our pulls alone can part two equivalent directions by 10 × 10⁻⁶/K, as it did when hcp Zr was treated as orthorhombic. In our test PET-OMAD ranked the axes rightly for only 11 of 22 crystals. It leaves out electrons, spins, defects, melting and other changes of phase, and any anharmonicity beyond the modes' shift with strain."], "values": {"mean_linear_thermal_expansion_at_300_K_by_a_learned_potential_in_10⁻⁶/K": 5.9, "mean_linear_thermal_expansion_from_300_to_1000_K_by_a_learned_potential_in_10⁻⁶/K": 6.9, "mean_Grüneisen_parameter_at_300_K_by_a_learned_potential": 1.57, "thermal_pressure_coefficient_at_300_K_by_a_learned_potential_in_MPa/K": 3.93, "Reuss_bulk_modulus_at_300_K_by_a_learned_potential_in_GPa": "218.7 (and 225.7 at 0 K without vibrations)", "heat_capacity_at_constant_pressure_at_300_K_by_a_learned_potential_in_J/(K·mol_of_atoms)": 19.2, "thermal_expansion_along_a_at_300_K_by_a_learned_potential_in_10⁻⁶/K": 6.3, "thermal_expansion_along_b_at_300_K_by_a_learned_potential_in_10⁻⁶/K": 6.3, "thermal_expansion_along_c_at_300_K_by_a_learned_potential_in_10⁻⁶/K": 5.1}, "structure": {"cell": {"a": 3.125, "c": 24.168}, "sites": [["Ta", "4e", 0, 0, 0.1574], ["Ta", "4f", "1/3", "2/3", 0.0553], ["Al", "2c", "1/3", "2/3", 0.25], ["C", "2a", 0, 0, 0], ["C", "4f", "1/3", "2/3", 0.6079]], "relaxed_in": "r²SCAN", "starting_structure": "a measured one from the Crystallography Open Database"}, "notes_on_the_results": {"notes": ["At 300 K the mean linear coefficient is 5.9 × 10⁻⁶/K: 6.3 across c and 5.1 along c. The mean coefficient is 3.2 at 100 K, 5.0 at 200 K, 6.5 at 400 K, 6.8 at 500 K, 7.1 at 700 K, 7.3 at 1000 K and 7.4 at 1300 K, and averages 6.9 from 300 to 1000 K. The modes and the stiffness are kept as at 0 K, so a real crystal's coefficient usually rises further when hot.", "At 300 K the coefficient is the mean Grüneisen parameter, 1.57, times the heat capacity, 2.50 J/(K cm³), over three times the bulk modulus, 221.4 GPa by Reuss's bound, all at the volume that zero-point motion gives at 0 K. The first two multiply to the thermal pressure coefficient, by which the pressure rises at fixed volume: 3.93 MPa/K.", "The lowest third of the modes, at 125 cm⁻¹ on average and with 97% of their kinetic energy on Ta, have a Grüneisen parameter of 1.49, and add 2.4 × 10⁻⁶/K to the mean coefficient. For the middle third (257 cm⁻¹, 52% on Ta) those are 1.84 and 2.6, and for the highest (664 cm⁻¹, 99% on C) 1.24 and 0.9.", "If the cell were held, the thermal pressure would grow by 4.01 across c and 3.78 along c, in MPa/K. The compliances that turn that into strain, at the volume of 0 K, are S₁₁ + S₁₂ = 2.59, S₁₃ = −1.07 and S₃₃ = 3.62 per TPa.", "Zero-point motion changes the static crystal's volume by +0.52%, and warming to 300 K by a further +0.33%. That takes the bulk modulus from the static crystal's 225.7 GPa to 218.7. The heat capacity at 300 K is 19.1 J/(K·mol of atoms) at constant volume, and 19.2 at constant pressure."]}, "run_times": {"this_calculation": ["The learned potential PET-OMAD, relaxation (16 atoms): 11 s on 4 vCPUs (Intel Xeon).", "The learned potential PET-OMAD, relaxation, and quasi-harmonic phonons in supercells (16-atom unit cell): 4.0 min on 4 vCPUs (Intel Xeon).", "Together these used 17 vCPU-minutes."]}}